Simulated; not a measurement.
{"formula": "BaCu2GeS4", "space_group": "P3_121", "property": "the band gap in LAK, TASK, mTASK or HLE17, semilocal stand-ins for a hybrid", "method": {"name": "a meta-GGA made for gaps, starting from the crystal as relaxed in r²SCAN", "program": "VASP 6.6.1", "settings": {"functional": "mTASK"}, "run_in": "mTASK", "in_general": "Each meta-GGA is self-consistent on the ground state's structure and magnetic order, without spin–orbit coupling. Against measured gaps, our mean signed errors for s–p semiconductors and for insulators over 4.5 eV were: TASK +0.1 and −0.5 eV, mTASK +0.4 and +0.5, LAK −0.2 and −2.4, HLE17 −0.3 and −1.7, and r²SCAN −0.6 and −2.5. All were low for oxides with empty d shells, and TASK averaged −0.7 in oxides and fluorides. VASP gives the levels, and our own scripts find the band edges. Any check in GPAW calls Libxc through a wrapper of our own for LAK and HLE17, and makes some of its PAW files afresh."}, "values": {"band_gap_in_mTASK_in_eV": 1.95, "excess_of_the_least_direct_gap_over_the_band_gap_in_mTASK_in_eV": 0.07}, "structure": {"cell": {"a": 6.229, "c": 15.446}, "sites": [["Ba", "3a", 0.4318, 0, "1/3"], ["Cu", "6c", 0.0684, 0.4218, 0.4221], ["Ge", "3b", 0.2886, 0, "5/6"], ["S", "6c", 0.0461, 0.5306, 0.0528], ["S", "6c", 0.0944, 0.7632, 0.498]], "relaxed_in": "r²SCAN", "starting_structure": "a measured one from the Crystallography Open Database"}, "notes_on_the_results": {"notes": ["Band gap in mTASK, by VASP, on the structure that r²SCAN gave: 1.95 eV, indirect, from a point near k = (0, 0, 0.19) to K. The least direct gap is 2.02 eV, at Γ. Here k is in the reciprocal axes of the conventional cell.", "Band gap in r²SCAN itself, by our DFT code in the ground state: 1.46 eV, direct, at Γ."], "on_the_method": {"caveats": ["It was published in P3₁, but has P3₁21 within 0.1 Å."]}}, "run_times": {"this_calculation": ["VASP, mTASK ground state and band-edge search (24 atoms, 36 k-points): 38 min on 16 vCPUs (AMD EPYC)."]}}